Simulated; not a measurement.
{"formula": "AmAu4", "space_group": "I4/mmm", "property": "electric field gradients and quadrupole couplings", "method": {"name": "r²SCAN", "program": "dft", "known_error": "These runs use the DFT code's usual PAW data, as the ground state did."}, "notes": ["The gradients are for atoms at rest. Vzz is the tensor's principal value of largest size. A coupling is the size of eQVzz/h, for the isotope's tabulated quadrupole moment Q (Stone, IAEA, INDC(NDS)-0833, 2021).", "Spin–orbit coupling is left out, which can move the gradients at and beside Am and Au. In our tests it moved some heavy elements' by next to nothing, and Bi's in Bi₂Se₃ by over half.", "The remaining notes are on the crystal's structure and ground state.", "Nearly all the compounds of Am from which the hull is built are copies of like elements' compounds, so a missing competing phase is likelier than usual.", "A partly filled 5f shell has several states in r²SCAN, and a calculation can end in one that is up to 0.1 eV per atom above the lowest, with another gap and another ranking of the magnetic orders. In our tests, r²SCAN's volumes for metals with moments on americium ran from 4 to 15% too large. In our tests against measurement, r²SCAN bound trivalent americium too weakly, by about 0.8 eV for each Am atom, and tetravalent by 0.4. So it can make americium divalent where it really isn't.", "The ground state's moments on americium are the spins alone, without the orbital moments that spin–orbit coupling brings. In trivalent americium, the usual kind, the orbital moment cancels the spin, so americium may really have no moment.", "DFT can miss strong correlation in the 5f bands of americium, so the real states at the Fermi level may be quite different.", "r²SCAN can give a metal moments that are too large, or that the real one lacks, and can choose the wrong order."], "caution": "The crystal's structure or ground state is in some doubt; see the notes after the results.", "values": {"sites": {"Am": {"Vzz_1e21_V_per_m2": null}, "Au": {"Vzz_1e21_V_per_m2": -16.1, "asymmetry": 0.51, "Vzz_axis": "at right angles to c (towards a neighbouring Au)", "isotope": "197Au", "quadrupole_coupling_size_MHz": 213, "highest_NQR_line_MHz": 111}}}, "structure": {"cell": {"a": 6.59, "c": 4.884}, "sites": [["Am", "2a", 0, 0, 0], ["Au", "8j", 0.2017, 0.5, 0]], "relaxed_in": "r²SCAN", "starting_structure": "a guess, made by putting other elements into another crystal's structure, with its cell estimated from like compounds, by learned potentials and a fit to DFT's volumes"}, "ground_state": {"method": "r²SCAN", "program": "dft", "energy_above_hull_meV_per_atom": 40, "magnetic_order": "antiferromagnetic"}, "notes_on_the_results": {"notes": ["In 10²¹ V/m², Vzz comes out as −30.1 (asymmetry 0.01) at Am. That isn't given as a value, since the f shell may be partly filled, and this calculation can't be relied on for which of its orbitals are filled.", "By Löwdin's projections in the DFT code, Au's d orbitals hold 9.71 electrons, and dxy + dx²−y² − (dxz + dyz)/2 − dz² is +0.04, with z along the axis of Vzz. These counts move charge from anions to cations, so they compare only between sites with like neighbours, and to about 0.03 electron. A positive imbalance makes Vzz more positive, but uneven p orbitals, which aren't counted, often outweigh it.", "The gradient at Au is less sure than the known error says. Those of linear gold(I) were 11 to 38% too small, and those of square-planar gold(III) up to 1.9 mm/s off, most of all where the measured one is near zero.", "The gradients are those of the magnetic state, whose order, uneven filling of the orbitals or slight distortion can give a site a gradient or an asymmetry that the structure's symmetry forbids. Where it makes a site's atoms differ, the largest is given. Vzz runs from −16.1 to −15.6 at Au. An NQR line leaves out the hyperfine field of that order, which would split it.", "The remaining notes are on the crystal's structure and ground state.", "In its magnetic order, a distortion strains the crystal by up to 0.4% and shifts atoms by up to 0.01 Å, which is averaged out in the structure that is given.", "Spin–orbit coupling takes the ground state's density of states at the Fermi level from 0.49 to 0.86 per eV per atom. So large a change may come from a sharp peak, and is then unreliable."]}, "run_times": {"this_property": ["r²SCAN single point with electric field gradients (10 atoms, 2,000 k-points, spin-polarised): 2.6 min on 16 vCPUs (Intel Xeon).", "r²SCAN single point with electric field gradients on a coarser k-mesh as a check (10 atoms, 1,008 k-points, spin-polarised): 2.8 min on 16 vCPUs (Intel Xeon).", "r²SCAN single point (10 atoms, 432 k-points, spin-polarised): 74 s on 16 vCPUs (Intel Xeon).", "Together these used 1.8 vCPU-hours."]}}